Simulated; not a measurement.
{"property": "core-level binding energies and their shifts (XPS)", "surface": "Si(100)-(2×1), with one OH and one H on each dimer, and every OH on the same side of the row", "species": "COS (carbonyl sulfide), after a reaction on the surface. Its O is bonded to 1 Si of the surface; its C is bonded to 1 Si of the surface. It has gone into one of the slab's bonds. Within the slab 1 Si–Si bond opened.", "structure_from": "r²SCAN+rVV10 in our DFT code relaxed it, after a search with a learned potential. That search was for the whole adsorbate and met this product on the way, so other products may lie lower, and the barrier to it wasn't calculated. In that functional it lies at -0.61 eV from the clean slab and the free adsorbate.", "series": ["Core levels of the products of the adsorption of COS on Si(100), changing how the surface is ended"], "slab": "The slab was cut from the bulk crystal, with 7 atomic layers and an H-capped back. The lowest 2 layers and their H are held. The best arrangements from annealing with the learned potential PET-MAD-S were at most 0.01 eV lower in DFT. Here its cell has 56 Si, 24 H, 5 O, C and S in all, on 1.18 nm², which makes 0.85 of the added species per nm². The clean face is metastable, as a rearranged form of a slab of 84 atoms lies about 0.8 eV lower in r²SCAN+rVV10.", "definition": "A binding energy is the energy that takes one electron out of that atom's core shell, with the other electrons relaxed and the nuclei held, as in the main line of an X-ray photoelectron spectrum (XPS). It counts from the clean face's vacuum level, with the substrate's own lines held where they are on the clean face, as spectra are aligned in practice. A measured spectrum counts from the sample's Fermi level, and so lies several eV lower, so it's the distances between the lines here, the substrate's included, that compare with one. A shift is this line less the other, so that a positive one is a higher binding energy. Its initial-state part is the change in the depth of the shell's Kohn–Sham level without a hole, and its final-state part is the rest, which is negative where the hole is better screened. Satellites, multiplets and vibrations are left out.", "method": "Plane-wave PAW DFT in VASP 6.6.1, in r²SCAN, HSE06 and PBEsol, all on that one structure, with a cutoff of 450 eV, real-space projectors, Gaussian smearing of 0.05 eV, a shifted 2×2 mesh, and the Coulomb kernel cut off across the vacuum. The PAW files are Si_GW, H, O, C and S_GW. Each energy is the difference of two self-consistent total energies, with and without the hole (ΔSCF). The hole is spherical and has no spin, and the rest of the core is frozen. The runs have no spin. The electron leaves the slab. Our own classical correction turns the thin slab, with a hole in every cell, into a thick solid with one hole. It treats the hole as a charge in a layered dielectric (after Komsa and Pasquarello, Phys. Rev. Lett. 110, 095505, 2013), whose permittivity is the slab's own answer to a field in r²SCAN. With a hole the bands' fillings are held, with few or no empty bands, so VASP's warnings of too few bands and of their order are expected. The energy is minimised until a step gains under 3 meV, or for at most 16 steps (twice, if those still gain over 30), in PBEsol from the ground state's orbitals, and then in each other functional from the last one's. That aims at the state which grows out of the ground state, though where the hole pulls an empty level down, electrons can drift into it. HSE06 took one point of that mesh, plus r²SCAN's change from there to the whole mesh. Charges are Bader's, from critic2, and count the hole's own. They're only a rough guide to a shift, since a hole makes its atom's basin swell, and the border between two atoms of one element moves easily. So a species' gain of Bader electrons overstates what the hole draws from the slab, most of all where its atom is bonded to the surface. A bond here is a distance within about 0.4 Å of the sum of two covalent radii.", "scale": "The calculation gives only differences, so each functional is made to match one measured line of each element, which no shift depends on: O 1s at 539.9 eV in H2O gas (as given by Ozaki et al., 2016); C 1s at 290.84 eV in CH4 gas (as given by Wang and Chong, 2025); S 2p3/2 at 170.2 eV in H2S gas (as given by Jolly, 1980); Si 2p3/2 at 107.1 eV in SiH4 gas (our estimate from the 107.3 eV that Ozaki et al., 2016 give for Si 2p, which we take for the doublet's centre).", "known_errors": "Our lab check was on bare and ended faces of Si, Ge, diamond and SiC, small organic molecules on Si and Ge, and bare III–V faces. r²SCAN missed 31 measured shifts between two lines of one element in one sample by 0.12 eV on average, or 25% of their mean size (HSE06 by 0.12 eV and PBEsol by 0.14 eV), and by 0.6 at most, and had the right sign in 24 of the 25 of 0.2 eV or more. It missed 6 distances between lines of unlike elements by 0.17 eV on average, or 0.06% (HSE06 by 0.16 eV and PBEsol by 0.24 eV), and by 0.3 at most. In a change of those from one species or surface to another it missed by 0.23 eV, or 25% of the changes' mean size. That met our own marks. It had no case like this one, with such a species on this sort of substrate, so these values' errors may be larger. On the molecules by which we chose the PAW files, r²SCAN's shifts differed on average from those of all-electron PySCF, whose whole core relaxes, by 0.03 eV for O (2%; 8 molecules; 0.05 eV in the final-state part alone), 0.05 eV for C (1%; 10 molecules; 0.03 eV in the final-state part alone), 0.29 eV for S (6%; 6 molecules; 0.05 eV in the final-state part alone) and 0.18 eV for Si (7%; 6 molecules; 0.11 eV in the final-state part alone). In tests on a few insulators and semiconductors, a line moved by 0.03 eV on average and 0.16 at most with the holes twice as far apart, at the same coverage (21 holes, in PBEsol); by 0.03 eV on average and 0.10 at most with a thicker slab (9 holes, in PBEsol); by 0.01 eV on average and 0.08 at most with a finer k-mesh (15 holes, in PBEsol); by 0.03 eV on average and 0.13 at most with a cutoff of 600 eV and exact projectors (9 holes, in r²SCAN). No shift of a surface species from a free molecule was checked against measurements, and such a one also has the error of the face's vacuum level. The lines are for this coverage, and include the field of the species in the other cells. In three PBEsol tests outside metals, a quarter of the coverage moved a line by 0.14 to 0.37 eV, or 14 to 27% of the species' change to the vacuum level. A line also depends on its structure: bonds 0.02 Å shorter moved one molecule's Hf 4f by 0.22 eV.", "substrate": {"about": "Its own lines are of a hole on one atom near the clean slab's middle, which is only 6 Å under its outermost atoms, moved by their initial-state shifts to the mean of that element's atoms there.", "binding_energy_eV": {"Si 2p3/2": {"r²SCAN": 103.57, "HSE06": 103.68, "PBEsol": 103.71}}, "standard_deviation_of_those_atoms'_levels_in_r²SCAN_eV": {"Si": 0.15}, "electronic_permittivity_in_the_slab's_middle_in_r²SCAN": 11.3, "change_of_the_vacuum_level_from_the_clean_face's_in_r²SCAN_eV": 0.35}, "lines": [{"line": "O 1s", "atom": "O1", "which_is": "O in COS, bonded to C, and to Si of the surface", "atoms_like_it_with_itself": 1, "bond_lengths_ang": {"C": [1.33], "surface Si": [1.68]}, "height_over_the_clean_face's_outermost_heavy_atom_ang": -0.6, "binding_energy_eV": {"r²SCAN": 536.74, "HSE06": 536.74, "PBEsol": 536.75}, "shifts": [{"from": "free COS's O bonded to C", "eV": {"r²SCAN": -3.68, "HSE06": -3.66, "PBEsol": -3.67}, "initial-state_part_in_r²SCAN_eV": -1.12, "final-state_part_in_r²SCAN_eV": -2.56}], "in_r²SCAN": {"bader_charge_without_and_with_the_hole_e": [-1.4, -0.84], "species'_gain_of_bader_electrons_with_the_hole": 0.37, "correction_for_the_hole's_images_already_included_eV": 2.54}}, {"line": "C 1s", "atom": "C2", "which_is": "C in COS, bonded to O and S, and to Si of the surface", "atoms_like_it_with_itself": 1, "bond_lengths_ang": {"O": [1.33], "S": [1.64], "surface Si": [1.9]}, "height_over_the_clean_face's_outermost_heavy_atom_ang": -0.2, "doubt": "Its energy was slow to settle, probably as electrons drifted into a level that the hole pulls down. So every functional's value may include some or all of that transfer, and a measured line may be split, or lie higher. ", "binding_energy_eV": {"r²SCAN": 290.53, "HSE06": 290.85, "PBEsol": 290.56}, "shifts": [{"from": "free COS's C bonded to O and S", "eV": {"r²SCAN": -4.87, "HSE06": -4.83, "PBEsol": -4.68}, "initial-state_part_in_r²SCAN_eV": -1.08, "final-state_part_in_r²SCAN_eV": -3.79}], "in_r²SCAN": {"bader_charge_without_and_with_the_hole_e": [-0.35, -0.83], "species'_gain_of_bader_electrons_with_the_hole": 0.68, "correction_for_the_hole's_images_already_included_eV": 2.44}}, {"line": "S 2p3/2", "atom": "S3", "which_is": "S in COS, bonded to C", "atoms_like_it_with_itself": 1, "bond_lengths_ang": {"C": [1.64]}, "height_over_the_clean_face's_outermost_heavy_atom_ang": 1.0, "doubt": "Its energy was slow to settle, probably as electrons drifted into a level that the hole pulls down. So every functional's value may include some or all of that transfer, and a measured line may be split, or lie higher. ", "binding_energy_eV": {"r²SCAN": 166.15, "HSE06": 166.24, "PBEsol": 166.2}, "shifts": [{"from": "free COS's S bonded to C", "eV": {"r²SCAN": -4.54, "HSE06": -4.43, "PBEsol": -4.5}, "initial-state_part_in_r²SCAN_eV": -1.46, "final-state_part_in_r²SCAN_eV": -3.08}], "in_r²SCAN": {"bader_charge_without_and_with_the_hole_e": [0.17, -0.06], "species'_gain_of_bader_electrons_with_the_hole": 0.49, "correction_for_the_hole's_images_already_included_eV": 2.61}}, {"line": "Si 2p3/2", "atom": "Si4", "which_is": "surface Si bonded to O and 2 Si, and to O of the species", "atoms_like_it_with_itself": 1, "bond_lengths_ang": {"O": [1.64], "Si": [2.33, 2.35], "species O": [1.68]}, "height_over_the_clean_face's_outermost_heavy_atom_ang": -1.5, "binding_energy_eV": {"r²SCAN": 105.42, "HSE06": 105.52, "PBEsol": 105.36}, "shifts": [{"from": "the substrate's own line", "eV": {"r²SCAN": 1.85, "HSE06": 1.83, "PBEsol": 1.65}, "initial-state_part_in_r²SCAN_eV": 1.13, "final-state_part_in_r²SCAN_eV": 0.72}], "in_r²SCAN": {"bader_charge_without_and_with_the_hole_e": [1.53, 0.83], "correction_for_the_hole's_images_already_included_eV": 2.4}}, {"line": "Si 2p3/2", "atom": "Si5", "which_is": "surface Si bonded to H and 2 Si, and to C of the species", "atoms_like_it_with_itself": 1, "bond_lengths_ang": {"H": [1.49], "Si": [2.36, 2.37], "species C": [1.9]}, "height_over_the_clean_face's_outermost_heavy_atom_ang": -1.4, "binding_energy_eV": {"r²SCAN": 104.14, "HSE06": 104.24, "PBEsol": 104.17}, "shifts": [{"from": "the substrate's own line", "eV": {"r²SCAN": 0.57, "HSE06": 0.56, "PBEsol": 0.46}, "initial-state_part_in_r²SCAN_eV": 0.11, "final-state_part_in_r²SCAN_eV": 0.46}], "in_r²SCAN": {"bader_charge_without_and_with_the_hole_e": [1.34, 0.08], "correction_for_the_hole's_images_already_included_eV": 2.42}}], "agreement_of_the_functionals": {"shifts_whose_sign_they_agree_on": 5, "shifts_whose_sign_they_disagree_on": 0, "their_mean_span": "0.13 eV, or 4% of the shifts' mean size"}, "clean_face's_top_atoms'_binding_energies_in_r²SCAN_eV": ["O bonded to H and Si, 0.0 Å deep: 536.60", "Si bonded to O and 3 Si, 1.5 Å deep: 104.55", "Si bonded to H and 3 Si, 1.5 Å deep: 103.77", "Si bonded to 4 Si, 2.8 Å deep: 103.48"], "structure": {"about": "In Å, with z along the outward normal. The atoms with lines are numbered, and the rest of the species and the slab's nearest atoms follow.", "cell_ang": [[10.872, 0.0, 0.0], [0.0, 10.872, 0.0], [0.0, 0.0, 22.0]], "atoms": ["O1 0.00 0.00 0.00", "C2 0.29 -1.25 0.36", "S3 -0.47 -2.04 1.57", "Si4 -1.18 0.78 -0.90", "Si5 1.53 -2.09 -0.81", "H 2.39 -3.02 -0.04", "O -2.19 1.61 0.09", "H -1.82 2.32 0.62", "Si 0.18 2.13 -2.23", "Si -2.54 -0.69 -2.13", "Si 0.09 -3.35 -2.19", "Si 2.79 -0.58 -2.13", "H -3.25 -1.88 1.23", "H -1.38 -4.69 0.41", "Si -1.72 -4.25 -0.97"]}, "run_times": ["the ground state of a slab in VASP, in PBEsol and then r²SCAN, with its answer to a field (87 atoms): 407 s on 16 vCPUs (AMD EPYC).", "the ground state of a slab in VASP, in PBEsol and then r²SCAN and then HSE06 (87 atoms): 389 s on 16 vCPUs (AMD EPYC).", "a core hole of a slab in VASP, in PBEsol and then r²SCAN, 5 runs (87 atoms): 282 to 521 s each on 16 vCPUs (AMD EPYC, Intel Xeon).", "a core hole of a slab in VASP, in PBEsol and then r²SCAN and then HSE06, 5 runs (87 atoms): 283 to 666 s each on 16 vCPUs (AMD EPYC, Intel Xeon)."]}